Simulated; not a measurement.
{"formula": "Sm2Pd2Cd", "space_group": "P4/mbm", "property": "electric field gradients and quadrupole couplings", "method": {"name": "r²SCAN", "program": "our DFT code", "known_error": "In our tests on 74 crystals, 83 quadrupole couplings of various elements lay typically 10% from the measured ones, and within 25% four times in five, though small ones can be far off."}, "notes": ["The gradients are for atoms at rest. Vzz is the tensor's principal value of largest size. A coupling is the size of eQVzz/h, for the isotope's tabulated quadrupole moment Q (Stone, IAEA, INDC(NDS)-0833, 2021).", "The gradient at Pd is what is left of large parts that cancel. In our repeats of gradients over 0.3 × 10²¹ V/m² that passed our other checks, our DFT code's and VASP's sizes differed by over a quarter at 3 of 36 sites of Pd and 12 of 55 of Pt.", "In our tests on five metals of lanthanides with 4f in the core, each relaxed in both codes, our DFT code's and VASP's gradients at atoms other than the lanthanide and Pt differed by up to a quarter, and small ones and their asymmetries by more.", "Any hyperfine field from the 4f moments of Sm is left out.", "The remaining notes are on the crystal's structure and ground state.", "Sm is calculated as trivalent, with its 4f electrons held in the core, so their moment and levels are left out. Its PAW file is pslibrary's, regenerated with an added f projector that was set by agreement with VASP."], "caution": "Some of these results are doubtful; see the notes after them.", "structure": {"cell": {"a": 7.731, "c": 3.816}, "sites": [["Sm", "4g", 0.1738, 0.6738, 0], ["Pd", "4h", 0.3724, 0.8724, 0.5], ["Cd", "2b", 0, 0, 0.5]], "relaxed_in": "r²SCAN", "starting_structure": "a calculated one from the Materials Project"}, "values": {"sites": {"Sm": {"Vzz_1e21_V_per_m2": null}, "Pd": {"Vzz_1e21_V_per_m2": 9.64, "asymmetry": 0.49, "Vzz_axis": "along c", "isotope": "105Pd", "quadrupole_coupling_size_MHz": 154, "highest_NQR_line_MHz": 44.2}, "Cd": {"Vzz_1e21_V_per_m2": 5.98, "asymmetry": 0.0}}}, "ground_state": {"method": "r²SCAN", "program": "our DFT code", "energy_above_hull_meV_per_atom": 0, "magnetic_order_without_4f_moments": "none"}, "notes_on_the_results": {"notes": ["In 10²¹ V/m², Vzz comes out as +5.22 (asymmetry 0.14) at Sm. That isn't given as a value, since the 4f electrons are frozen as a round shell, which leaves out their own gradient.", "By Löwdin's projections, Pd's d orbitals hold 9.36 electrons, and dxy + dx²−y² − (dxz + dyz)/2 − dz² is +0.03, with z along the axis of Vzz. These counts move charge from anions to cations, so they compare only between sites with like neighbours, and to about 0.03 electron. A positive imbalance makes Vzz more positive, but uneven p orbitals, which aren't counted, often outweigh it.", "At Cd, a coarser mesh of k-points may change the gradient by up to a quarter, or by 0.04 × 10²¹ V/m² where it is small."]}, "run_times": {"this_property": ["Our DFT code, r²SCAN single point with electric field gradients (10 atoms, 1,782 k-points): 23 s on 16 vCPUs (AMD EPYC).", "Our DFT code, r²SCAN single point with electric field gradients (10 atoms, 792 k-points): 33 s on 4 vCPUs (AMD EPYC).", "Our DFT code, r²SCAN single point (10 atoms, 400 k-points): 33 s on 4 vCPUs (AMD EPYC).", "Together these used 11 vCPU-minutes."]}}